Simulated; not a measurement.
{"formula": "Ca10(CO3)(PO4)6", "space_group": "P1", "property": "electric field gradients and quadrupole couplings", "method": {"name": "r²SCAN", "program": "dft", "known_error": "In our tests on 74 crystals, 83 quadrupole couplings of various elements lay typically 10% from the measured ones, and within 25% four times in five, though small ones can be far off."}, "notes": ["The gradients are for atoms at rest. Vzz is the tensor's principal value of largest size. A coupling is the size of eQVzz/h, for the isotope's tabulated quadrupole moment Q (Stone, IAEA, INDC(NDS)-0833, 2021). A site's number counts its element's sites in the structure's order.", "The remaining notes are on the crystal's structure and ground state.", "The gap in r²SCAN is typically 20 to 30% too narrow, by our tests."], "caution": "Some of these results are doubtful; see the notes after them.", "values": {"sites": {"Ca1": {"Vzz_1e21_V_per_m2": -3.5, "asymmetry": 0.75, "isotope": "43Ca", "quadrupole_coupling_size_MHz": 3.46, "highest_NQR_line_MHz": 0.697}, "Ca2": {"Vzz_1e21_V_per_m2": -3.77, "asymmetry": 0.71, "isotope": "43Ca", "quadrupole_coupling_size_MHz": 3.72, "highest_NQR_line_MHz": 0.753}, "Ca3": {"Vzz_1e21_V_per_m2": -2.91, "asymmetry": 0.74, "isotope": "43Ca", "quadrupole_coupling_size_MHz": 2.87, "highest_NQR_line_MHz": 0.579}, "Ca4": {"Vzz_1e21_V_per_m2": -2.76, "asymmetry": 0.39, "isotope": "43Ca", "quadrupole_coupling_size_MHz": 2.72, "highest_NQR_line_MHz": 0.575}, "Ca5": {"Vzz_1e21_V_per_m2": -3.47, "asymmetry": 0.3, "isotope": "43Ca", "quadrupole_coupling_size_MHz": 3.42, "highest_NQR_line_MHz": 0.726}, "Ca6": {"Vzz_1e21_V_per_m2": -3.12, "asymmetry": 0.22, "isotope": "43Ca", "quadrupole_coupling_size_MHz": 3.08, "highest_NQR_line_MHz": 0.657}, "Ca7": {"Vzz_1e21_V_per_m2": 3.08, "asymmetry": 0.73, "isotope": "43Ca", "quadrupole_coupling_size_MHz": 3.04, "highest_NQR_line_MHz": 0.614}, "Ca8": {"Vzz_1e21_V_per_m2": -3.31, "asymmetry": 1.0, "isotope": "43Ca", "quadrupole_coupling_size_MHz": 3.27, "highest_NQR_line_MHz": 0.626}, "Ca9": {"Vzz_1e21_V_per_m2": -2.44, "asymmetry": 0.18, "isotope": "43Ca", "quadrupole_coupling_size_MHz": 2.4, "highest_NQR_line_MHz": 0.514}, "Ca10": {"Vzz_1e21_V_per_m2": -2.66, "asymmetry": 0.67, "isotope": "43Ca", "quadrupole_coupling_size_MHz": 2.62, "highest_NQR_line_MHz": 0.535}, "C": {"Vzz_1e21_V_per_m2": 3.19, "asymmetry": 0.16}, "P1": {"Vzz_1e21_V_per_m2": -0.61, "asymmetry": 0.4}, "P2": {"Vzz_1e21_V_per_m2": 0.92, "asymmetry": 0.5}, "P3": {"Vzz_1e21_V_per_m2": -1.43, "asymmetry": 0.32}, "P4": {"Vzz_1e21_V_per_m2": -1.09, "asymmetry": 0.06}, "P5": {"Vzz_1e21_V_per_m2": 0.72, "asymmetry": 0.92}, "P6": {"Vzz_1e21_V_per_m2": 0.69, "asymmetry": 0.45}, "O1": {"Vzz_1e21_V_per_m2": 8.29, "asymmetry": 0.21, "Vzz_axis": "towards a neighbouring P", "isotope": "17O", "quadrupole_coupling_size_MHz": 5.13, "highest_NQR_line_MHz": 1.53}, "O2": {"Vzz_1e21_V_per_m2": 8.51, "asymmetry": 0.33, "Vzz_axis": "towards a neighbouring P", "isotope": "17O", "quadrupole_coupling_size_MHz": 5.27, "highest_NQR_line_MHz": 1.55}, "O3": {"Vzz_1e21_V_per_m2": 8.29, "asymmetry": 0.16, "Vzz_axis": "towards a neighbouring P", "isotope": "17O", "quadrupole_coupling_size_MHz": 5.13, "highest_NQR_line_MHz": 1.53}, "O4": {"Vzz_1e21_V_per_m2": 12.3, "asymmetry": 0.95, "Vzz_axis": "towards a neighbouring C", "isotope": "17O", "quadrupole_coupling_size_MHz": 7.59, "highest_NQR_line_MHz": 2.02}, "O5": {"Vzz_1e21_V_per_m2": 7.66, "asymmetry": 0.08, "Vzz_axis": "towards a neighbouring P", "isotope": "17O", "quadrupole_coupling_size_MHz": 4.74, "highest_NQR_line_MHz": 1.42}, "O6": {"Vzz_1e21_V_per_m2": 8.01, "asymmetry": 0.12, "Vzz_axis": "towards a neighbouring P", "isotope": "17O", "quadrupole_coupling_size_MHz": 4.96, "highest_NQR_line_MHz": 1.48}, "O7": {"Vzz_1e21_V_per_m2": 8.26, "asymmetry": 0.27, "Vzz_axis": "towards a neighbouring P", "isotope": "17O", "quadrupole_coupling_size_MHz": 5.12, "highest_NQR_line_MHz": 1.51}, "O8": {"Vzz_1e21_V_per_m2": -11.5, "asymmetry": 0.79, "Vzz_axis": "at 90° to its shortest bond (to C)", "isotope": "17O", "quadrupole_coupling_size_MHz": 7.12, "highest_NQR_line_MHz": 1.95}, "O9": {"Vzz_1e21_V_per_m2": 8.43, "asymmetry": 0.27, "Vzz_axis": "towards a neighbouring P", "isotope": "17O", "quadrupole_coupling_size_MHz": 5.22, "highest_NQR_line_MHz": 1.54}, "O10": {"Vzz_1e21_V_per_m2": 7.88, "asymmetry": 0.19, "Vzz_axis": "towards a neighbouring P", "isotope": "17O", "quadrupole_coupling_size_MHz": 4.88, "highest_NQR_line_MHz": 1.45}, "O11": {"Vzz_1e21_V_per_m2": 7.75, "asymmetry": 0.08, "Vzz_axis": "towards a neighbouring P", "isotope": "17O", "quadrupole_coupling_size_MHz": 4.8, "highest_NQR_line_MHz": 1.44}, "O12": {"Vzz_1e21_V_per_m2": 11.9, "asymmetry": 0.98, "isotope": "17O", "quadrupole_coupling_size_MHz": 7.35, "highest_NQR_line_MHz": 1.95}, "O13": {"Vzz_1e21_V_per_m2": 8.57, "asymmetry": 0.19, "Vzz_axis": "towards a neighbouring P", "isotope": "17O", "quadrupole_coupling_size_MHz": 5.3, "highest_NQR_line_MHz": 1.58}, "O14": {"Vzz_1e21_V_per_m2": 8.26, "asymmetry": 0.18, "Vzz_axis": "towards a neighbouring P", "isotope": "17O", "quadrupole_coupling_size_MHz": 5.11, "highest_NQR_line_MHz": 1.52}, "O15": {"Vzz_1e21_V_per_m2": 8.24, "asymmetry": 0.25, "Vzz_axis": "towards a neighbouring P", "isotope": "17O", "quadrupole_coupling_size_MHz": 5.1, "highest_NQR_line_MHz": 1.51}, "O16": {"Vzz_1e21_V_per_m2": 7.65, "asymmetry": 0.12, "Vzz_axis": "towards a neighbouring P", "isotope": "17O", "quadrupole_coupling_size_MHz": 4.74, "highest_NQR_line_MHz": 1.42}, "O17": {"Vzz_1e21_V_per_m2": 8.04, "asymmetry": 0.25, "Vzz_axis": "towards a neighbouring P", "isotope": "17O", "quadrupole_coupling_size_MHz": 4.97, "highest_NQR_line_MHz": 1.47}, "O18": {"Vzz_1e21_V_per_m2": 7.65, "asymmetry": 0.18, "Vzz_axis": "towards a neighbouring P", "isotope": "17O", "quadrupole_coupling_size_MHz": 4.74, "highest_NQR_line_MHz": 1.41}, "O19": {"Vzz_1e21_V_per_m2": 8.24, "asymmetry": 0.18, "Vzz_axis": "towards a neighbouring P", "isotope": "17O", "quadrupole_coupling_size_MHz": 5.1, "highest_NQR_line_MHz": 1.52}, "O20": {"Vzz_1e21_V_per_m2": 8.02, "asymmetry": 0.12, "Vzz_axis": "towards a neighbouring P", "isotope": "17O", "quadrupole_coupling_size_MHz": 4.97, "highest_NQR_line_MHz": 1.49}, "O21": {"Vzz_1e21_V_per_m2": 7.73, "asymmetry": 0.15, "Vzz_axis": "towards a neighbouring P", "isotope": "17O", "quadrupole_coupling_size_MHz": 4.78, "highest_NQR_line_MHz": 1.43}, "O22": {"Vzz_1e21_V_per_m2": 7.5, "asymmetry": 0.18, "Vzz_axis": "towards a neighbouring P", "isotope": "17O", "quadrupole_coupling_size_MHz": 4.64, "highest_NQR_line_MHz": 1.38}, "O23": {"Vzz_1e21_V_per_m2": 8.21, "asymmetry": 0.13, "Vzz_axis": "towards a neighbouring P", "isotope": "17O", "quadrupole_coupling_size_MHz": 5.08, "highest_NQR_line_MHz": 1.52}, "O24": {"Vzz_1e21_V_per_m2": 8.17, "asymmetry": 0.22, "Vzz_axis": "towards a neighbouring P", "isotope": "17O", "quadrupole_coupling_size_MHz": 5.05, "highest_NQR_line_MHz": 1.5}, "O25": {"Vzz_1e21_V_per_m2": 8.06, "asymmetry": 0.1, "Vzz_axis": "towards a neighbouring P", "isotope": "17O", "quadrupole_coupling_size_MHz": 4.99, "highest_NQR_line_MHz": 1.49}, "O26": {"Vzz_1e21_V_per_m2": 7.62, "asymmetry": 0.21, "Vzz_axis": "towards a neighbouring P", "isotope": "17O", "quadrupole_coupling_size_MHz": 4.72, "highest_NQR_line_MHz": 1.4}, "O27": {"Vzz_1e21_V_per_m2": 7.66, "asymmetry": 0.14, "Vzz_axis": "towards a neighbouring P", "isotope": "17O", "quadrupole_coupling_size_MHz": 4.74, "highest_NQR_line_MHz": 1.42}}}, "structure": {"cell": {"a": 6.854, "b": 9.375, "c": 9.631, "alpha": 61.23, "beta": 89.21, "gamma": 88.99}, "sites": [["Ca", "1a", 0, 0, 0], ["Ca", "1a", 0.0024, 0.7026, 0.5432], ["Ca", "1a", 0.0038, 0.4707, 0.2615], ["Ca", "1a", 0.2529, 0.0545, 0.6037], ["Ca", "1a", 0.2696, 0.393, 0.9205], ["Ca", "1a", 0.5121, 0.9667, 0.2779], ["Ca", "1a", 0.5136, 0.4456, 0.5399], ["Ca", "1a", 0.5204, 0.7418, 0.0041], ["Ca", "1a", 0.7461, 0.0631, 0.5784], ["Ca", "1a", 0.7724, 0.3968, 0.9435], ["C", "1a", 0.2687, 0.7244, 0.2621], ["P", "1a", 0.008, 0.0829, 0.2965], ["P", "1a", 0.0051, 0.3143, 0.639], ["P", "1a", 0.0192, 0.7489, 0.8642], ["P", "1a", 0.507, 0.1254, 0.8873], ["P", "1a", 0.5057, 0.3582, 0.2286], ["P", "1a", 0.511, 0.6925, 0.667], ["O", "1a", 0.0016, 0.1947, 0.1154], ["O", "1a", 0.0017, 0.3904, 0.7496], ["O", "1a", 0.025, 0.5626, 0.9298], ["O", "1a", 0.1116, 0.6596, 0.3394], ["O", "1a", 0.1896, 0.9716, 0.3502], ["O", "1a", 0.2053, 0.3321, 0.5589], ["O", "1a", 0.222, 0.8175, 0.8556], ["O", "1a", 0.26, 0.8265, 0.1165], ["O", "1a", 0.2981, 0.1345, 0.9403], ["O", "1a", 0.3196, 0.6164, 0.6518], ["O", "1a", 0.3262, 0.4722, 0.175], ["O", "1a", 0.4396, 0.6904, 0.326], ["O", "1a", 0.4984, 0.88, 0.5841], ["O", "1a", 0.5068, 0.2432, 0.4087], ["O", "1a", 0.516, 0.0612, 0.7663], ["O", "1a", 0.5083, 0.2583, 0.1382], ["O", "1a", 0.5501, 0.6158, 0.8473], ["O", "1a", 0.5785, 0.303, 0.8103], ["O", "1a", 0.6393, 0.014, 0.0287], ["O", "1a", 0.6759, 0.6399, 0.5913], ["O", "1a", 0.6887, 0.4666, 0.1744], ["O", "1a", 0.8287, 0.9712, 0.353], ["O", "1a", 0.8455, 0.3912, 0.5108], ["O", "1a", 0.8789, 0.7826, 0.9723], ["O", "1a", 0.9461, 0.8354, 0.6903], ["O", "1a", 0.9663, 0.1285, 0.7304], ["O", "1a", 1.0062, 0.1842, 0.3849]], "relaxed_in": "r²SCAN", "starting_structure": "a calculated one from the Materials Project"}, "ground_state": {"method": "r²SCAN", "program": "dft", "energy_above_hull_meV_per_atom": 0, "magnetic_order": "none"}, "notes_on_the_results": {"notes": ["By Löwdin's projections, O12's p orbital along the axis of Vzz holds 1.43 electrons, and the two across it 1.73 each on average; O4's p orbital along the axis of Vzz holds 1.43 electrons, and the two across it 1.73 each on average; O8's p orbital along the axis of Vzz holds 1.80 electrons, and the two across it 1.52 each on average. These counts move charge from anions to cations, so they compare only between sites with like neighbours, and to about 0.03 electron. In our tests such counts followed large changes of a gradient, but not always those of about 10%.", "Where the asymmetry is near 1, Vzz's sign and axis say little."]}, "run_times": {"this_property": ["r²SCAN single point with electric field gradients (44 atoms, 80 k-points): 46 s on 16 vCPUs (AMD EPYC).", "r²SCAN single point (44 atoms, 80 k-points): 71 s on 16 vCPUs (AMD EPYC).", "Together these used 31 vCPU-minutes."]}}